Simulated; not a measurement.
{"formula": "C2H5Cu2N5O5S", "space_group": "P2_1/c", "property": "band gap", "method": {"name": "HSE06, without phonons or spin–orbit coupling", "program": "dft", "known_error": "In our tests on nine magnetic oxides of copper, HSE06's gap was always wider than the measured one, by 1.4 eV on average."}, "notes": ["Excitations within a partly filled d shell can absorb light far below this gap.", "Coordinates of k are in the reciprocal axes of the conventional cell.", "The remaining notes are on the crystal's structure and ground state.", "r²SCAN binds monovalent Cu in oxides too weakly against divalent Cu and the metal, by about 0.1 eV for each Cu atom in our test against measurement. So it makes Cu₂O unstable against CuO and Cu, though the real one is stable.", "r²SCAN+rVV10 can choose the wrong magnetic order, or give one to a crystal that really has none."], "values": {"band_gap_eV": 3.26, "gap_type": "indirect, but nearly direct", "valence_top_at": "zone-boundary point k = (0.5, 0, 0)", "conduction_bottom_at": "zone-boundary point k = (0, 0, 0.5)", "least_direct_gap_eV": 3.27, "least_direct_gap_at": "Γ", "sizes_of_the_largest_moments_within_atomic_spheres_μB": {"Cu": 0.74}}, "structure": {"cell": {"a": 8.03, "b": 12.109, "c": 9.255, "beta": 123.43}, "sites": [["Cu", "4e", 0.0679, 0.1069, 0.0952], ["Cu", "4e", 0.1767, 0.0361, 0.7889], ["C", "4e", 0.0621, 0.6682, 0.0554], ["C", "4e", 0.1517, 0.2391, 0.404], ["O", "4e", 0.0037, 0.5411, 0.6308], ["O", "4e", 0.3274, 0.055, 0.6838], ["O", "4e", 0.359, 0.5885, 0.5398], ["O", "4e", 0.3844, 0.6153, 0.8121], ["O", "4e", 0.3964, 0.0703, 0.2162], ["N", "4e", 0.0585, 0.6049, 0.1709], ["N", "4e", 0.0699, 0.2474, 0.9967], ["N", "4e", 0.0793, 0.1526, 0.3018], ["N", "4e", 0.1708, 0.6507, 0.9857], ["N", "4e", 0.2895, 0.1872, 0.9123], ["H", "4e", 0.1324, 0.5751, 0.7201], ["H", "4e", 0.216, 0.721, 0.9574], ["H", "4e", 0.2822, 0.5947, 0.0499], ["H", "4e", 0.3702, 0.2216, 0.8695], ["H", "4e", 0.3838, 0.1588, 0.0369], ["S", "4e", 0.4479, 0.5482, 0.7189]], "relaxed_in": "r²SCAN+rVV10", "starting_structure": "a measured one from the Crystallography Open Database"}, "ground_state": {"method": "r²SCAN+rVV10", "program": "dft", "energy_above_hull_meV_per_atom": 139, "band_gap_eV": 1.36, "magnetic_order": "antiferromagnetic"}, "run_times": {"this_property": ["HSE06 single point with band energies (80 atoms, 12 k-points, bands at 8 k-points, spin-polarised): 5.1 min on 32 vCPUs (Intel Xeon)."]}}